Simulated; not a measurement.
{"formula": "Hf2Ag3Au", "space_group": "P4mm", "property": "altermagnetism and spin splitting", "method": {"name": "r²SCAN", "program": "dft", "known_error": "Its classing of a given order agreed with a second analysis for all 137 antiferromagnets in our tests, so it is as sure as the calculated order and structure."}, "notes": ["The values leave out spin–orbit coupling."], "caution": "The crystal's structure or ground state is in some doubt; see the notes after the results.", "structure": {"cell": {"a": 3.523, "c": 8.887}, "sites": [["Hf", "1a", 0, 0, 0], ["Hf", "1b", 0.5, 0.5, 0.4936], ["Ag", "1a", 0, 0, 0.327], ["Ag", "1a", 0, 0, 0.6675], ["Ag", "1b", 0.5, 0.5, 0.8228], ["Au", "1b", 0.5, 0.5, 0.1626]], "relaxed_in": "r²SCAN", "starting_structure": "a calculated one from the Open Quantum Materials Database"}, "values": {"is_altermagnet": false, "largest_spin_moment_within_a_sphere_μB": 0.21}, "ground_state": {"method": "r²SCAN", "program": "dft", "energy_above_hull_meV_per_atom": 84, "magnetic_order": "antiferromagnetic", "kind_of_order_is_decided_in_this_method": false}, "notes_on_the_results": {"notes": ["In the calculated order, spins are parallel out to 5.05 Å, and opposed in all of the Hf1–Hf2 pairs at 5.14 Å and in none of the Hf1–Hf1 pairs at 7.05 Å. An element's sites are numbered as they come in the structure. The real crystal's pattern can be another.", "It isn't an altermagnet, since a translation takes one spin's atoms to the other's, which makes the two spins' bands the same at every k-point. None of the orders that were searched is one.", "The remaining notes are on the crystal's structure and ground state.", "The magnetic order is undecided, since the lowest states are too close to rank with confidence. DFT often gives a metal weak moments that the real one lacks, so this one's may not be real."]}}